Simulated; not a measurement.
{"step": "MoI4* → MoI3* + I*", "covered_by": "I*, 8 in the cell, or 5.9 a nm²", "face": "Mo₃Si(110)", "about": "Part of a network of reactions for the thermal atomic layer deposition of Mo3Si on itself. The slab was cut from the crystal at rev-vdW-DF2's lattice (a = 4.891 Å), and is 6.7 Å thick, with its lowest 44% of atoms held and Si outermost. In rev-vdW-DF2 it had the lowest surface energy of 15 endings of 5 low-index faces that aren't polar, each in its smallest cell, at chemical potentials midway between those of the film's equilibria with its two neighbouring solids. In rev-vdW-DF2's tests of this slab with Cl, CO and an adatom, a finer k-mesh than the energies' moved an energy of adsorption by up to 0.008 eV (0.5%), a wider cell (where the site was the same) by 0.005 eV (0.3%), and more held layers by 0.05 eV (3.1%), where the percentages are of those energies' mean size.", "method": "Plane-wave PAW DFT in our DFT code. rev-vdW-DF2 made the structures and vibrations, from starts that learned potentials proposed, and r²SCAN+rVV10, optB88-vdW and RPBE are single points on those structures. optB88-vdW is close kin to rev-vdW-DF2, so their agreement shows little. RPBE has no dispersion, so it binds large fragments too weakly, to the slab and to each other. A star marks what is adsorbed. Energies are electronic, with no zero-point energy unless they say so. PET-MAD ran with D3 dispersion. The slab is Mo48Si24, with its lowest 32 atoms held, in a cell of 1.35 nm² by 27.5 Å, with a dipole correction. Its k-mesh is 2×2 shifted for structures and 3×3 shifted for energies, which are extrapolated from a Gaussian smearing of 0.2 eV. Each energy had a search for lower electronic states. rev-vdW-DF2's also tested for a magnet, and the other methods have spin only where it found one. In a bond or a structure the slab's atoms are marked (s) and the layer's (l), and z is from the slab's highest atom under the layer alone. Atoms count as bonded within 1.22 times the sum of their covalent radii plus 0.1 Å, and hollows of different stacking aren't told apart. Wavenumbers are with the slab held still, so by the reduced mass the stretch of a bond to one of its atoms is too low, by up to about half where that atom is much the lighter. The layer is held still too, so the stretch of a heavy atom's bond to one of its light atoms can be several times too low. The layer's copies are spectators, and whatever the equation names is added to them. Every structure has that same count, which stay whole on the slab but are arranged anew, and its energy is taken against the layer alone, as its own search arranged it, which needn't be the lowest way. What is added can squeeze the spectators into the rest of a small cell, which can cost more than on a wide face at this coverage. Only a metal atom that is added, bare or in a complex, may bond to spectators, and not if one of its ligands is their like. Any other bond to one counts as another species, and so as another step. Whether such a layer would form, or last at a process's temperature, isn't tested here. Each reactant and product is at its lowest found, in a cell of its own with the whole layer. But MoI4* was sought by landing the free molecule, so a lower form may lie behind a barrier. A path may pass through such a form, and the values still count from the given one.", "the_layer_alone_in_rev-vdW-DF2": {"copies_by_their_bonds": {"I to 1 Mo and 1 Si": 8}}, "search": "The learned potential PET-MAD began 36 scans and 80 guesses with the bonds half made, tried tops in 64 further arrangements of the spectators, and refined the lowest.", "known_errors": ["Against 15 barriers of small molecules on Ru, Rh, Ir and NiAl, derived from measurements (three are those of functionals that match molecular beams, one of them RPBE), the mean absolute error was 0.41 eV (46% of the mean size) in rev-vdW-DF2, 0.50 (55%) in r²SCAN+rVV10, 0.35 (39%) in optB88-vdW and 0.16 (18%) in RPBE. On average rev-vdW-DF2 put the 7 from the gas 0.56 eV (77%) too low, the 5 splittings on the surface 0.29 eV (31%) too low and the 3 recombinations 0.28 eV (22%) too high. In rev-vdW-DF2, 29 differences between them of over 0.2 eV (0.87 on average) were 58% off, and 86% had the right sign. So rev-vdW-DF2 missed our pass mark (0.2 eV and 25%, with differences under 50% off and 85% right in sign). RPBE met it. Trends between faces are barely tested. No measured case had a halogen, a precursor or a large ligand, or was on Mo or a silicide.", "In all 26 whole reactions that were checked against tabulated enthalpies (of metal halides, carbonyls and RuO₄), all four methods put the way from the gaseous precursor to the film too far uphill, by a mean 1.6 to 1.9 eV a molecule (47% to 57% of the mean size). Their spread doesn't show this error, and how it's shared among the steps is unknown.", "That check is of clean faces. Among spectators only two values were checked, water's binding among O on Ru and CO's barrier to burning among O on Rh (with 0.44 of a layer, against the measured 0.5), and the mean absolute error was 0.18 eV (20% of the mean size) in rev-vdW-DF2, 0.33 (37%) in r²SCAN+rVV10, 0.18 (21%) in optB88-vdW and 0.27 (30%) in RPBE. These are too few for a pass.", "A lower arrangement may exist. A fragment that is no step's reactant has seldom had such a start.", "Of 161 random states and tops on covered faces, a search twice as long from another seed found one lower by over 0.1 eV for 29 (18%), by 1.12 eV at most, and only a higher one for 25. It found one for 1 of the 2 that had none.", "In 14 random cases with no spin in the narrower cells, VASP's r²SCAN+rVV10 gave the saddles' heights over their two ends within 0.008 eV of this program's on average (1.0% of their mean size), and 0.04 eV at worst."], "outcome": "Its barrier is unknown, which doesn't show that the step is slow. The search with the potential found no path from these reactants to these products. That may mean that the layer leaves it no room or reacts with it, or only that the search failed.", "notes": ["MoI4* is bound differently on the clean face (Mo to 1 Mo and 1 Si; I to 1 Si (×2); I to 1 Mo (×2)), so the two faces' values are of unlike states."], "doubts": ["Some of these results are doubtful; see the notes after them."], "notes_on_the_results": {"doubts": ["On PET-MAD 28 of 64 starts of MoI4* on the clean face broke up, so it may split as it lands. Its state is only the lowest that stayed whole."]}, "run_times": ["a search for a fragment's layers with the learned potential PET-MAD (84 atoms): 1,198 s on 16 vCPUs (AMD EPYC).", "anneals by molecular dynamics, and relaxations with a learned potential, and not DFT (80 atoms): 90 s on one shared H100.", "relaxations with a learned potential, and not DFT (80 atoms): 1 s on one shared H100.", "rev-vdW-DF2 relaxation of a slab in our DFT code, 3 runs (80 atoms): 91 to 98 s each on 16 vCPUs (AMD EPYC).", "rev-vdW-DF2 single point on a slab in our DFT code, with a search for lower electronic states (80 atoms): 391 s on 16 vCPUs (AMD EPYC).", "a search for a fragment's poses with the learned potential PET-MAD (77 atoms): 447 s on 16 vCPUs (AMD EPYC).", "a search for a step's saddles with the learned potential PET-MAD, 2 runs (77 to 85 atoms): 1,147 to 1,659 s each on 16 vCPUs (AMD EPYC).", "a search for a fragment's poses among spectators with the learned potential PET-MAD (85 atoms): 356 s on 16 vCPUs (Intel Xeon)."]}